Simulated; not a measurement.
{"formula": "PdTi3S6", "space_group": "R-3", "property": "orbital make-up of the electronic states", "method": {"name": "r²SCAN, with Löwdin's projections of the states", "program": "our DFT code", "known_error": "In our tests on 61 crystals, our DFT code and VASP agreed within 0.05 eV on a centre and 1 point on a share nine times in ten, but another choice of orbitals often changes a share by 10 to 60% of itself, and typically moves a centre by 0.1 eV, or by 0.3 for an early metal's d and 0.7 for a metal's p."}, "notes": ["Our DFT code projects the states on free atoms' orbitals, made orthogonal by Löwdin's method, and our own script averages over energy, so counts and shares are approximate.", "A shell's centre is the mean energy of the middle 80% of its filled states, over all its element's atoms, and its marks are the means around their 10% and 90% points. Its count includes its share of the bonds, so a formally empty shell has one too.", "Energies are from the Fermi level, and states are counted down to −12 eV, or −17 for Ti 3d and S 3p. A shell may have gaps between its marks, so its centre is a mean and needn't be a level. Weight in a distant band can pull a mark far out, and the centre too.", "Densities of states are of both spins, and are converged to about 5%, except beside narrow peaks and in dips. Those at the Fermi level are averaged over about 0.1 eV, so beside a steep edge they take in its tail.", "The rest of the states lies in shells that aren't named, such as most elements' outer s, or in no orbital, as between the atoms. Most metals' empty p shells aren't projected on, so their neighbours' counts and shares take in part of that weight."], "structure": {"cell": {"a": 5.938, "c": 17.775}, "sites": [["Pd", "3a", 0, 0, 0], ["Ti", "3b", 0, 0, 0.5], ["Ti", "6c", 0, 0, 0.1708], ["S", "18f", 0.0018, 0.335, 0.0868]], "relaxed_in": "r²SCAN", "starting_structure": "a calculated one from the Alexandria database"}, "values": {"filled_shells": {"Pd 4d": {"electrons_per_atom": 9.0, "centre_eV": -3.0, "lower_mark_eV": -5.3, "upper_mark_eV": -0.9}, "Ti 3d": {"electrons_per_atom": 2.7, "centre_eV": -3.39, "lower_mark_eV": null, "upper_mark_eV": -0.6}, "S 3p": {"electrons_per_atom": 4.6, "centre_eV": -3.86, "lower_mark_eV": -5.8, "upper_mark_eV": -1.7}}, "states_at_the_fermi_level_per_eV_per_atom": 0.25, "mean_states_per_eV_per_atom_in_ranges_from_the_fermi_level": {"−1.5 to 0 eV": 0.35, "−0.3 to 0 eV": 0.29, "0 to 0.3 eV": 0.3, "0 to 1.5 eV": 0.79}, "shares_at_the_fermi_level_percent": {"Ti 3d": 47, "S 3p": 29, "Pd 4d": 19, "the rest": 6}, "states_at_the_fermi_level_per_eV_per_atom_of_its_element": {"Pd 4d": 0.46, "Ti 3d": 0.38, "S 3p": 0.12}}, "ground_state": {"method": "r²SCAN", "program": "our DFT code", "energy_above_hull_meV_per_atom": 0, "magnetic_order": "none"}, "notes_on_the_results": {"notes": ["Part of Ti 3d lies far down, among the s bands, which pull its lower mark down to −8.3 eV, so that isn't given as a value.", "Within 1.5 eV of the Fermi level the density of states, per eV and atom and averaged over about 0.1 eV, is highest (1.81) at +1.45 eV. Within 1.5 eV of the Fermi level it is lowest (0.064) at −1.10 eV."]}, "run_times": {"this_property": ["Our DFT code, r²SCAN single point with density of states (10 atoms, 7×7×7 k-mesh, 13×13×13 k-mesh for the density of states): 22 s on 16 vCPUs (AMD EPYC)."]}}